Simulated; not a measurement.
{"formula": "CuInNpSe3", "space_group": "Cmcm", "property": "magnetic ground state among collinear orders", "method": {"name": "r²SCAN+rVV10", "program": "dft", "known_error": "On compounds of Ce, Yb and the actinides in our tests, it told rightly whether a magnet has a net moment or is an antiferromagnet in 29 of 41, and gave moments to 30 of 43 that have no magnetic order."}, "notes": ["The moments are spins alone, and a site's is that within a sphere whose radius is about 0.4 of its atom's shortest bond.", "A label such as Se1 counts that element's sites, in the structure's order.", "The values with spin–orbit coupling rest on a further run, with no atom moved and the spins started along c. All the others leave it out. A small change in an actinide's spin doesn't show that the coupling matters little.", "A partly filled 5f shell has several states in r²SCAN, and a calculation can end in one that is up to 0.1 eV per atom above the lowest, with another gap and another ranking of the magnetic orders.", "The moments on neptunium are the spins alone, without the orbital moment, which opposes the spin and is usually as large or larger. The real moments on neptunium, and their order, may be quite different, or they may vanish.", "The fillings of the 5f orbitals in these states weren't compared, so some of the difference between them may not be a coupling of the spins.", "r²SCAN puts the filled 5f levels of neptunium too high and the empty ones too low, so the real gap may be much wider than r²SCAN's."], "caution": "Some of these results are doubtful; see the notes after them.", "values": {"magnetic_order": "antiferromagnetic", "kind_of_order_is_decided_in_this_method": true, "net_moment_μB_per_formula_unit": 0.0, "site_moments_μB": {"Np": [3.1, -3.1], "Se1": [0.06, -0.06]}, "with_spin_orbit": {"sizes_of_spin_moments_μB": {"Np": 2.93}}, "without_it_on_the_same_k_points": {"sizes_of_spin_moments_μB": {"Np": 3.1}}, "list_of_orders": [{"order": "the ground state's order (spins opposed in all of the Np–Np pairs at 4.04 Å, none at 5.32 Å and half at 7.33 Å)", "energy_meV_per_magnetic_atom": -134}, {"order": "spins opposed in all of the Np–Np pairs at 4.04 Å, half at 5.32 Å and half at 7.33 Å", "energy_meV_per_magnetic_atom": -132}, {"order": "spins opposed in all of the Np–Np pairs at 4.04 Å, all at 5.32 Å and half at 7.33 Å", "energy_meV_per_magnetic_atom": -131}, {"order": "spins opposed in none of the Np–Np pairs at 4.04 Å, all at 5.32 Å and none at 7.33 Å", "energy_meV_per_magnetic_atom": -128}, {"order": "parallel spins", "energy_meV_per_magnetic_atom": 0}]}, "structure": {"cell": {"a": 4.051, "b": 14.107, "c": 10.592}, "sites": [["Cu", "4c", 0, 0.4656, 0.25], ["In", "4c", 0, 0.7498, 0.25], ["Np", "4a", 0, 0, 0], ["Se", "4c", 0, 0.068, 0.25], ["Se", "8f", 0, 0.3674, 0.0626]], "relaxed_in": "r²SCAN+rVV10", "starting_structure": "a calculated one from the Alexandria database"}, "ground_state": {"method": "r²SCAN+rVV10", "program": "dft", "energy_above_hull_meV_per_atom": 84}, "notes_on_the_results": {"notes": ["By their coarse meshes of k-points, the list's energies can be several meV off.", "Spins are opposed in all of the Np–Np pairs at 4.05 Å and in none at 5.30 Å. The spins form alternating (110) layers, 3.9 Å apart. The pairs that Se bridges at over 140° are Np–Se–Np at 5.30 Å (140°), all parallel.", "This is the lowest state found from nine collinear starts. The list's distances and energies, per Np, are from rougher runs with fewer k-points, on the structure relaxed from parallel spins. With the two compared states relaxed and with the full k-points, this state lies 129 meV per Np below parallel spins. The list leaves out further states, from −128 up. In the list, the state at 0 is a metal.", "The ground state's band edges weren't searched for again with spin–orbit coupling, so its gap with that may be too wide."]}}